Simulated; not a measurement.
{"formula": "Mg2CoSn", "space_group": "P6_3/mmc", "property": "magnetic ground state among collinear orders", "method": {"name": "r²SCAN", "program": "dft", "known_error": "On metals of V to Ni other than oxides and halides in our tests, it told rightly whether a magnet has a net moment or is an antiferromagnet in 82 of 96, made strong magnets' net moments 14% too large on average, and gave moments to 13 of 22 that have no magnetic order. Its competing phases and elements may have used any of our builds. Put on one zero, their energies agreed within 0.13 meV per atom in nine of ten, but about one magnetic run in fifty ended in another state."}, "notes": ["The moments are spins alone, and a site's is that within a sphere whose radius is about 0.4 of its atom's shortest bond.", "The values with spin–orbit coupling rest on a further run, with no atom moved and the spins started along c. All the others leave it out.", "r²SCAN puts the magnetic metals Cr, Fe and Co too low in energy beside many of their compounds, so one that has been made can seem unstable, most of all where that element is among its competing phases.", "Plain r²SCAN's moments in the antiferromagnetic metals that we tested were about right where the measured ones are large, but 1 to 2 μB too high where those are about 2 μB or less. Plain r²SCAN also gives moments, small or large, to many metals that have no magnetic order."], "caution": "Some of these results are doubtful; see the notes after them.", "values": {"magnetic_order": "antiferromagnetic", "kind_of_order_is_decided_in_this_method": true, "net_moment_μB_per_formula_unit": 0.0, "site_moments_μB": {"Co": [0.77, -0.77]}, "with_spin_orbit": {"sizes_of_spin_moments_μB": {"Co": 0.76}}, "without_it_on_the_same_k_points": {"sizes_of_spin_moments_μB": {"Co": 0.76}}, "list_of_orders": [{"order": "spins opposed in 2/3 of the Co–Co pairs at 4.40 Å, 1/3 at 5.00 Å and all at 6.66 Å", "energy_meV_per_magnetic_atom": -9.7}, {"order": "the ground state's order (spins opposed in 2/3 of the Co–Co pairs at 4.40 Å, 2/3 at 5.00 Å and none at 6.66 Å)", "energy_meV_per_magnetic_atom": -8.6}, {"order": "spins opposed in 2/3 of the Co–Co pairs at 4.40 Å, 1/3 at 5.00 Å and 2/3 at 6.66 Å", "energy_meV_per_magnetic_atom": -7.4}, {"order": "spins opposed in 2/3 of the Co–Co pairs at 4.40 Å, half at 5.00 Å and half at 6.66 Å", "energy_meV_per_magnetic_atom": -6.0}, {"order": "parallel spins (0.4 μB on Co)", "energy_meV_per_magnetic_atom": 0}]}, "structure": {"cell": {"a": 4.412, "c": 8.635}, "sites": [["Mg", "4f", "1/3", "2/3", 0.5766], ["Co", "2c", "1/3", "2/3", 0.25], ["Sn", "2b", 0, 0, 0.25]], "relaxed_in": "r²SCAN", "starting_structure": "a calculated one from the Alexandria database"}, "ground_state": {"method": "r²SCAN", "program": "dft", "energy_above_hull_meV_per_atom": 164}, "notes_on_the_results": {"notes": ["By their coarse meshes of k-points, the list's energies can be several meV off.", "Spins are opposed in 2/3 of the Co–Co pairs at 4.41 Å and in 2/3 at 5.01 Å. The spins form alternating (110) layers, 2.2 Å apart.", "This is the lowest state found from nine collinear starts. The list's distances and energies, per Co, are from rougher runs with fewer k-points, on the structure relaxed from parallel spins. With the two compared states relaxed and with the full k-points, this state lies 10.7 meV per Co below the state without moments. The order that is lowest in the list ends 2.9 meV per Co above this one. The list leaves out the state without moments, which lies at +1.7.", "In its magnetic order, a distortion strains the crystal by up to 0.3% and shifts atoms by up to 0.01 Å, which is averaged out in the structure that is given."]}}